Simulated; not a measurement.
{"material": "amorphous Zn₇₄Al₁₈In₈ oxide", "family": "amorphous oxide semiconductors", "design": {"base": "Zn", "second": "In", "second_percent": 8, "third": "Al", "third_percent": 18, "fourth": null, "fourth_percent": 0}, "nominal_atomic_percent": {"Al": 8.45, "In": 3.76, "O": 53.05, "Zn": 34.74}, "method": "One cell of this glass, which learned potentials quenched from the melt and DFT then relaxed. One cell's values scatter about the glass's. Springs kept the hot anions from pairing. So fast a quench leaves more disorder than a real glass has, and the composition may really crystallise or unmix. VASP then calculated the cells in r²SCAN+rVV10 at one k-point, without spin. A cell counts as relaxed if no force is over 0.15 eV/Å. A learned potential proposes how the ions follow a strain or a field, and directions in which it slides are pinned. That can leave one cell's modulus a fifth too high. The moduli are Voigt's averages, an upper bound. Neighbours are counted within 1.32 times the cation's usual distance to its three nearest anions, and their means are over the cations. The mean bond length averages each kind of bond's median. The formation energy is from the elements' crystals and molecules, whose runs had their own cutoff and k-meshes, with no correction. The electrons' responses are plain r²SCAN's. ε∞ is from our DFT code, by perturbation theory on a 3×3×3 mesh, with the cells as VASP had relaxed them. The ions' part of κ is VASP's, with Born charges from a finite field at one k-point. The spectrum is VASP's, of independent electrons on a 3×3×3 mesh, with the empty bands raised by HSE06's shift. Tauc's line is fitted where α is 30,000 to 200,000 per cm, and no gap is given where it ends well below the cells' lowest transitions. The index is at 633 nm, from our DFT code's ε∞, with that spectrum's dispersion.", "check_against_measurements": {"summary": "Against measurements on dense films and bulk glasses of oxides and oxynitrides, this method's mean error, and its root-mean-square error in a change, were: density 1% low and 5% (45 cases); Young's modulus 18% low and 21% (29 cases); index 1% high and 3% (34 cases); dielectric constant κ 3% low and 37% (76 cases); Tauc gap 13% low and 23% (31 cases, and 1 with no value). Over amorphous materials of all sorts, they were 1% high and 2% for 50 bond lengths, and 1% high and 13% for 53 coordination numbers. No formation energy or thermal conductivity was compared. Those cases had ε∞ from VASP's finite field at one k-point, so the index and κ with our DFT code's ε∞ haven't been compared with measurements.", "properties": {"density": {"bar": "met", "least_change_taken_as_resolved": "12%"}, "Young's modulus": {"bar": "missed, with an error in a change of 21% (23% among films), against a bar of 11% and 64% for predicting no change", "least_change_taken_as_resolved": "26%"}, "refractive index": {"bar": "missed, with an error in a change of 4.1% among films, against a bar of 3.5% and 19% for predicting no change", "least_change_taken_as_resolved": "7%"}, "dielectric constant κ": {"bar": "missed, with an error in a change of 37% (45% among films), against a bar of 15% and 90% for predicting no change", "least_change_taken_as_resolved": "57%"}, "mean bond length": {"bar": "missed, with an error in a change of 2.7% among films, against a bar of 2% and 22% for predicting no change", "least_change_taken_as_resolved": "4%"}, "mean coordination number": {"bar": "missed, with an error in a change of 13% (15% among films), against a bar of 10% and 69% for predicting no change", "least_change_taken_as_resolved": "17%"}}}, "atoms_in_the_cell": {"Al": 8, "In": 4, "O": 52, "Zn": 34}, "density_g_per_cm3": 5.239, "youngs_modulus_gpa": 95.647, "mean_coordination": 4.217, "mean_bond_length_angstrom": 1.965, "formation_energy_ev_per_atom": -1.874, "static_dielectric_constant": 11.971, "refractive_index": 2.03, "bulk_modulus_gpa": 98.86, "shear_modulus_gpa": 35.723, "electronic_dielectric_constant": 3.927, "hse06_gap_between_levels_at_gamma_ev": 2.687, "failures": [], "structure_from_the_learned_potential": {"cubic_cell_side_angstrom": 10.609, "positions_angstrom": {"Al": [[0.875, 2.832, 6.82], [3.327, 4.611, 10.396], [1.511, 7.05, 4.689], [1.006, 8.784, 10.058], [7.917, 1.144, 3.417], [10.502, 4.037, 2.205], [7.268, 4.263, 3.342], [3.909, 8.727, 0.843]], "In": [[4.271, 8.593, 5.484], [4.477, 6.265, 2.958], [8.189, 3.001, 0.623], [6.605, 8.139, 10.518]], "O": [[9.243, 4.254, 9.757], [4.492, 0.152, 5.048], [9.769, 3.33, 6.515], [6.859, 10.394, 3.22], [2.377, 8.088, 0.27], [8.786, 4.111, 2.39], [7.261, 2.613, 4.134], [10.478, 6.299, 4.546], [2.901, 2.933, 10.559], [1.567, 9.3, 8.416], [3.299, 5.253, 1.461], [1.699, 6.891, 6.602], [2.1, 4.021, 6.391], [7.288, 7.569, 8.685], [0.007, 10.087, 0.163], [7.297, 0.832, 6.925], [7.652, 6.497, 0.703], [4.918, 9.552, 10.257], [2.861, 5.917, 4.342], [0.194, 2.846, 0.961], [7.944, 5.315, 4.706], [1.341, 1.399, 5.881], [4.941, 4.716, 9.66], [0.76, 0.249, 3.019], [1.285, 7.671, 2.915], [5.275, 7.985, 3.814], [9.55, 6.301, 7.455], [0.927, 2.227, 8.487], [0.464, 3.536, 3.793], [8.716, 1.24, 1.812], [10.485, 7.454, 9.734], [8.884, 8.571, 2.711], [4.494, 1.95, 7.811], [5.55, 4.736, 3.88], [6.427, 3.907, 1.654], [2.535, 0.342, 9.998], [9.393, 10.073, 8.134], [9.131, 0.711, 4.633], [5.051, 1.436, 1.646], [7.544, 10.005, 10.493], [3.556, 9.883, 2.109], [4.79, 9.324, 7.382], [6.957, 3.985, 7.163], [2.284, 8.754, 4.994], [3.315, 2.59, 3.627], [7.005, 2.031, 9.746], [7.488, 8.371, 5.77], [1.863, 5.177, 9.479], [10.147, 8.861, 5.626], [5.002, 7.354, 1.128], [0.117, 5.646, 1.496], [4.916, 6.527, 6.435]], "Zn": [[8.872, 9.873, 1.23], [3.29, 1.247, 0.905], [6.148, 5.358, 0.363], [9.973, 6.987, 2.751], [5.752, 3.244, 8.575], [2.054, 9.43, 3.135], [6.241, 5.239, 5.758], [7.905, 0.533, 8.805], [0.806, 6.231, 8.204], [6.202, 7.837, 7.225], [6.047, 0.614, 0.262], [9.379, 6.047, 0.011], [8.598, 10.061, 6.233], [1.844, 6.534, 1.353], [1.137, 8.866, 6.649], [2.335, 4.04, 4.358], [10.049, 9.648, 3.89], [2.94, 1.956, 8.87], [7.13, 8.585, 3.832], [5.39, 0.583, 6.784], [0.691, 3.644, 9.884], [0.42, 0.369, 8.818], [3.558, 9.791, 8.793], [8.666, 4.622, 7.904], [9.762, 4.567, 5.013], [7.816, 2.519, 6.065], [9.041, 7.109, 5.716], [4.997, 0.106, 3.147], [0.283, 1.012, 1.322], [3.061, 1.387, 5.095], [0.237, 1.641, 4.311], [3.21, 5.611, 6.526], [9.108, 8.096, 8.444], [4.852, 3.139, 2.638]]}}, "structure_relaxed_by_dft": {"cubic_cell_side_angstrom": 10.574, "positions_angstrom": {"Al": [[0.87, 2.809, 6.804], [3.326, 4.592, 10.359], [1.51, 7.028, 4.67], [1.004, 8.759, 10.028], [7.888, 1.15, 3.399], [10.472, 4.02, 2.197], [7.245, 4.265, 3.332], [3.904, 8.706, 0.827]], "In": [[4.26, 8.547, 5.476], [4.46, 6.242, 2.942], [8.144, 3.002, 0.625], [6.603, 8.128, 10.501]], "O": [[9.185, 4.242, 9.725], [4.477, 0.132, 5.038], [9.732, 3.304, 6.495], [6.854, 10.349, 3.21], [2.388, 8.055, 0.242], [8.762, 4.105, 2.391], [7.234, 2.617, 4.118], [10.456, 6.27, 4.518], [2.938, 2.911, 10.55], [1.552, 9.27, 8.385], [3.294, 5.225, 1.459], [1.695, 6.87, 6.577], [2.102, 3.985, 6.365], [7.284, 7.49, 8.691], [10.571, 10.046, 0.168], [7.271, 0.827, 6.899], [7.638, 6.501, 0.757], [4.919, 9.532, 10.216], [2.86, 5.896, 4.327], [0.199, 2.841, 0.947], [7.921, 5.335, 4.689], [1.328, 1.362, 5.886], [4.93, 4.725, 9.608], [0.759, 0.248, 3.005], [1.293, 7.652, 2.893], [5.249, 7.961, 3.789], [9.516, 6.277, 7.413], [0.92, 2.23, 8.475], [0.466, 3.52, 3.782], [8.687, 1.254, 1.8], [10.452, 7.426, 9.703], [8.847, 8.524, 2.698], [4.463, 1.939, 7.772], [5.528, 4.722, 3.874], [6.406, 3.922, 1.644], [2.508, 0.337, 9.987], [9.369, 10.038, 8.094], [9.099, 0.708, 4.613], [5.065, 1.436, 1.653], [7.529, 9.984, 10.446], [3.547, 9.871, 2.083], [4.773, 9.272, 7.373], [6.923, 3.975, 7.129], [2.275, 8.73, 4.98], [3.3, 2.554, 3.604], [6.985, 2.037, 9.702], [7.434, 8.341, 5.77], [1.867, 5.157, 9.442], [10.096, 8.815, 5.595], [4.991, 7.327, 1.118], [0.123, 5.618, 1.478], [4.886, 6.507, 6.423]], "Zn": [[8.844, 9.849, 1.232], [3.273, 1.235, 0.951], [6.123, 5.376, 0.361], [9.94, 6.952, 2.728], [5.721, 3.239, 8.541], [2.061, 9.411, 3.129], [6.205, 5.22, 5.738], [7.876, 0.527, 8.771], [0.806, 6.223, 8.179], [6.18, 7.781, 7.245], [6.018, 0.631, 0.237], [9.339, 6.037, 0.011], [8.563, 10.03, 6.202], [1.839, 6.512, 1.329], [1.117, 8.853, 6.618], [2.335, 4.024, 4.321], [10.015, 9.609, 3.864], [2.935, 1.943, 8.867], [7.109, 8.536, 3.819], [5.373, 0.562, 6.768], [0.658, 3.658, 9.842], [0.415, 0.381, 8.781], [3.529, 9.75, 8.764], [8.61, 4.624, 7.881], [9.74, 4.557, 5.012], [7.794, 2.51, 6.049], [8.982, 7.068, 5.669], [4.992, 0.109, 3.147], [0.3, 1.012, 1.304], [3.054, 1.378, 5.102], [0.235, 1.635, 4.303], [3.19, 5.58, 6.515], [9.088, 8.07, 8.39], [4.841, 3.136, 2.626]]}}, "run_times": ["r²SCAN response to a field in our DFT code, 4 runs (98 to 100 atoms): 25 to 31 s each on one H100."]}